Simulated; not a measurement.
{"formula": "KLiBaH4", "space_group": "Cmcm", "property": "orbital make-up of the electronic states", "method": {"name": "r²SCAN, with Löwdin's projections of the states", "program": "our DFT code", "known_error": "In our tests on 61 crystals, our DFT code and VASP agreed within 0.05 eV on a centre and 1 point on a share nine times in ten, but another choice of orbitals often changes a share by 10 to 60% of itself, and typically moves a centre by 0.1 eV, or by 0.3 for an early metal's d and 0.7 for a metal's p."}, "notes": ["Our DFT code projects the states on free atoms' orbitals, made orthogonal by Löwdin's method, and our own script averages over energy, so counts and shares are approximate.", "A shell's centre is the mean energy of the middle 80% of its filled states, over all its element's atoms, and its marks are the means around their 10% and 90% points. Its count includes its share of the bonds, so a formally empty shell has one too.", "Energies are from the valence-band top, and states are counted down to −12 eV, or −17 for K 3p and Ba 5p. A shell may have gaps between its marks, so its centre is a mean and needn't be a level. Weight in a distant band can pull a mark far out, and the centre too.", "The shares of the highest filled and the lowest empty state are means over any states that are degenerate with them. Those within 0.3 eV can differ, since a flatter band nearby can outweigh that state.", "The rest of the states lies in shells that aren't named, such as most elements' outer s, or in no orbital, as between the atoms. Most metals' empty p shells aren't projected on, so their neighbours' counts and shares take in part of that weight.", "The empty d shell of Ba is projected on for the shares, and not for the counts.", "The d shell of Ba is wide enough to take in part of the neighbours' states, so its weight in the filled states can be too high.", "These states are calculated without spin–orbit coupling, which would split Ba 5p.", "The remaining notes are on the crystal's structure and ground state.", "The gap in r²SCAN is typically 20 to 30% too narrow, by our tests."], "structure": {"cell": {"a": 5.65, "b": 14.051, "c": 5.612}, "sites": [["K", "4c", 0, 0.1085, 0.25], ["Li", "4c", 0, 0.7593, 0.25], ["Ba", "4c", 0, 0.3772, 0.25], ["H", "4c", 0, 0.575, 0.25], ["H", "4c", 0, 0.9057, 0.25], ["H", "8d", 0.25, 0.25, 0]], "relaxed_in": "r²SCAN", "starting_structure": "a calculated one from the Alexandria database"}, "values": {"filled_shells": {"K 3p": {"electrons_per_atom": 6.0, "centre_eV": -13.05, "lower_mark_eV": -13.1, "upper_mark_eV": -13.0}, "Ba 5p": {"electrons_per_atom": 6.0, "centre_eV": -11.93, "lower_mark_eV": -12.0, "upper_mark_eV": -11.7}, "H 1s": {"electrons_per_atom": 1.6, "centre_eV": -1.29, "lower_mark_eV": -2.3, "upper_mark_eV": -0.7}}, "shares_within_0.3_eV_of_the_valence_band_top_percent": {"H 1s": 76, "Ba 5d": 21, "the rest": 2}, "shares_within_0.3_eV_of_the_conduction_band_bottom_percent": {"Ba 5d": 63, "H 1s": 7, "the rest": 29}, "shares_of_the_highest_filled_state_percent": {"H 1s": 78, "Ba 5d": 21, "the rest": 1}, "shares_of_the_lowest_empty_state_percent": {"Ba 5d": 61, "H 1s": 5, "the rest": 34}}, "ground_state": {"method": "r²SCAN", "program": "our DFT code", "energy_above_hull_meV_per_atom": 34, "magnetic_order": "none"}, "notes_on_the_results": {"notes": ["The highest energy at which K 3p holds most of the states is −12.99 eV, and the next band begins 0.90 eV above that. The highest energy at which Ba 5p holds most of the states is −11.79 eV, and the next band begins 8.15 eV above that."]}, "run_times": {"this_property": ["Our DFT code, r²SCAN single point with density of states, 2 runs (14 atoms, 5×5×5 k-mesh, 1,210-point k-mesh for the density of states): 10 to 26 s each on 16 vCPUs.", "Of these, the runs added for the analysis of the shells (methods run: r²SCAN) used 2.7 vCPU-minutes.", "Of these, the runs added for the analysis of the band edges (methods run: r²SCAN) used 6.9 vCPU-minutes.", "A calculation may also rest on runs that weren't added for it."]}}